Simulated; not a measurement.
{"material": "amorphous B₇₀N₃₀ at 3.190 g/cm³", "nominal_atomic_percent": {"B": 70.0, "N": 30.0}, "how_its_cells_were_made": "Learned potentials (NEPs) cooled 6 melts of about 100 atoms (starting temperature 4500 to 4900 K) at 10 to 160 K/ps, at the stated density. Of several coolings of each, the amorphous one of lowest energy was annealed by the learned potential PET-MAD. The amorphous ones were 6 from NEP89. VASP, in r²SCAN+rVV10 without spin, then relaxed each glass's atoms at 0 K. Springs hindered gas molecules from forming while it was hot. The density is an input. So fast a quench leaves far more dangling bonds than a real film has, and the composition may really crystallise or unmix.", "cell": "Number 3 of 6. One cell's values scatter about the glass's.", "atoms_in_the_cell": {"B": 70, "N": 30}, "structure": {"method": "A learned potential's quench, last relaxed in r²SCAN+rVV10 by our DFT code.", "cubic_cell_side_angstrom": 8.493, "positions_angstrom": {"B": [[5.87, 3.64, 2.53], [1.67, 1.55, 7.99], [0.1, 2.46, 2.1], [5.01, 5.23, 2.44], [8.47, 5.63, 8.06], [4.98, 1.14, 8.17], [3.82, 1.75, 1.39], [5.58, 1.75, 6.61], [6.37, 4.83, 8.22], [4.63, 0.25, 4.19], [3.98, 6.42, 4.41], [8.06, 8.21, 2.73], [1.55, 0.64, 1.99], [4.13, 8.17, 8.24], [8.01, 0.87, 0.43], [3.83, 7.95, 2.25], [3.88, 5.82, 7.02], [3.86, 3.87, 2.65], [6.12, 6.09, 1.43], [2.29, 5.03, 0.25], [7.24, 1.02, 3.71], [1.95, 7.43, 3.83], [4.21, 3.69, 8.43], [4.99, 1.86, 4.47], [3.31, 1.17, 7.88], [0.36, 1.33, 3.21], [5.58, 8.36, 7.2], [0.63, 2.06, 4.65], [0.85, 6.59, 1.73], [4.07, 2.53, 7.18], [1.4, 6.2, 4.75], [4.43, 6.03, 0.92], [2.61, 1.44, 6.47], [0.02, 3.32, 0.37], [0.81, 7.88, 8.21], [3.06, 5.42, 5.55], [1.11, 1.05, 5.9], [3.35, 1.3, 3.78], [7.05, 7.26, 0.67], [5.62, 0.42, 5.46], [0.98, 4.89, 2.44], [2.02, 6.1, 6.68], [3.2, 5.64, 2.43], [7.84, 1.07, 6.06], [6.12, 5.1, 4.73], [3.02, 8.22, 6.76], [6.17, 2.75, 1.04], [5.95, 6.89, 2.97], [2.65, 0.17, 4.94], [4.67, 3.13, 5.69], [6.07, 0.67, 2.15], [2.79, 4.52, 4.05], [7.03, 3.51, 6.16], [0.21, 3.86, 4.56], [8.03, 5.68, 6.25], [0.66, 7.97, 6.41], [7.88, 0.04, 7.43], [7.9, 2.63, 3.67], [7.45, 7.23, 4.88], [1.25, 3.88, 6.83], [7.87, 5.74, 2.71], [4.23, 7.71, 5.49], [6.64, 6.14, 7.13], [2.06, 3.5, 0.74], [3.59, 2.95, 4.26], [2.91, 3.58, 5.73], [6.18, 2.25, 3.4], [2.24, 2.08, 4.93], [6.99, 4.68, 1.73], [7.22, 4.22, 3.44]], "N": [[7.77, 4.55, 0.3], [3.81, 5.17, 8.32], [6.97, 2.18, 6.49], [1.08, 0.65, 0.53], [1.89, 7.43, 7.2], [0.1, 6.81, 0.46], [2.0, 5.7, 1.57], [5.19, 8.19, 2.91], [0.27, 6.8, 5.54], [1.36, 5.18, 7.56], [8.37, 4.2, 6.0], [5.2, 5.85, 3.82], [7.05, 0.23, 5.0], [1.27, 4.79, 3.94], [3.22, 6.92, 3.2], [3.94, 7.41, 0.89], [0.97, 3.57, 1.76], [5.79, 4.05, 5.66], [3.46, 3.15, 1.28], [1.2, 2.92, 8.0], [7.4, 7.0, 3.41], [1.03, 7.82, 2.6], [4.29, 7.29, 6.95], [5.66, 3.64, 8.48], [6.7, 7.55, 7.68], [5.28, 1.5, 1.12], [3.07, 0.85, 2.3], [7.67, 2.26, 0.89], [6.67, 6.17, 5.64], [7.27, 0.01, 1.46]]}}, "density": {"method": "It's an input.", "g_per_cm3": 3.19}, "pressure": {"method": "The static pressure at that density, in r²SCAN+rVV10 by our DFT code.", "known_error": "It was within 1.5 GPa of VASP's in 19 films. It depends on the quench, and isn't a prediction of a deposited film's stress.", "caution": "Some of these results are doubtful; see the notes after them.", "gpa": 27.8, "notes_on_the_results": {"caution": ["At this density the quenched network is strongly compressed, so the values below aren't those of a film that is free of stress."]}}, "thermal_conductivity": {"method": "Calculated by the harmonic theory of Allen and Feldman, in r²SCAN+rVV10 without spin, by our plane-wave PAW DFT code. That relaxed the cell's atoms again at its volume, to 0.003 eV/Å, and found its force constants by perturbation theory, at 500 eV and the k-point (¼, ¼, ¼). They were interpolated to 4×4×4 wavevectors, with the long-ranged forces of the Born charges. A mode's diffusivity sums its couplings to the others by the heat flux, and we gave that sum's delta function a Gaussian's standard deviation of 2.6 meV, which is four spacings of the lower half of the modes. The modes have Bose–Einstein statistics, and the structure is frozen at every temperature. Anharmonicity, the long free paths of sound waves, any electrons' heat and a film's interfaces are left out.", "known_error": "It failed its check, and can read far too low. For 17 films of silicon nitride, silicon and carbon at room temperature, it gave a median 0.7 of the measured value, and 0.4 to 1.0 for eight in ten. It told them apart no better than one constant does. Hydrogenated silicon came out at a third of the measured value, and a bulk diamond-like carbon at under a tenth. Three carbon films read 0.8 to 1.5 at room temperature, and 0.4 to 0.9 at 100 K.", "cautions": ["Some of these results are doubtful; see the notes after them."], "at_300_k_w_per_m_k": 2.18, "along_x_y_and_z_at_300_k_w_per_m_k": [2.15, 2.4, 2.0], "by_temperature_w_per_m_k": {"100 K": 0.466, "150 K": 0.937, "200 K": 1.41, "250 K": 1.83, "300 K": 2.18, "400 K": 2.68, "500 K": 3.0, "600 K": 3.2}, "notes_on_the_results": {"cautions": ["In this cell, halving or doubling the Gaussian changes the value at 300 K by 11%.", "In this cell, halving or doubling the Gaussian changes the value at 100 K by 36%."]}}, "dielectric_response": {"method": "Perturbation theory in r²SCAN+rVV10 by our DFT code, on a shifted 2×2×2 mesh, with the ions' part from the harmonic modes at Γ. One soft mode can dominate that part in a cell.", "known_error": "These weren't checked against measurements, and defect levels in a quenched cell's gap can inflate them. In 16 cells the electronic constant was a median 7% above that of a method in VASP, and the static one 11%. In this cell, the program warned that the k-points may be too few for this response.", "electronic_dielectric_constant": 14.8, "static_dielectric_constant": 22.3, "mean_born_charges_e": {"B": 1.04, "N": -2.43}}, "run_times": ["r²SCAN+rVV10 relaxation, perturbation theory with a field and Allen–Feldman sums in our DFT code (100 atoms): 320 s on 16 vCPUs (AMD EPYC)."]}